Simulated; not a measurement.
{"material": "amorphous B₀.₆Ga₀.₄O₁.₅ on monolayer MoS₂", "family": "amorphous insulators on monolayer channels", "design": {"channel": "MoS2", "host": "B", "guest": "Ga", "share": 0.4, "nitrogen": 0}, "what": "one periodic stack of amorphous B₀.₆Ga₀.₄O₁.₅ and monolayer MoS₂, with two interfaces", "formula": "Ga23Mo12B35H8O91S24", "method": "A stack is periodic, with one perfect trigonal prismatic sheet of 12 formula units between the two faces of a film of the insulator. The film was melted and quenched alone by the learned potential PET-MAD, with every mass set to 25 u, and four hydrogens on each face, which extra anions balance (two H₂O in an oxide). Restraints kept it within 21 Å, the anions apart, and each hydrogen on an anion near its face. That potential, with D3's dispersion, laid the sheet on the film and set the stack's height. Then r²SCAN+rVV10 relaxed its atoms for up to about eight steps at Γ, and r²SCAN at one other k-point lined up the sheet and the film's middle by the potentials at their atoms. The insulator's edges are medians over 6 cells of the glass alone, which PET-MAD quenched and r²SCAN relaxed. They are from PBE0 with 1/ε∞ of exact exchange, in one snapshot of PET-MAD's zero-point and 300 K vibrations. The sheet is cut from the 2H crystal, as r²SCAN+rVV10 relaxes that. Its edges are the free sheet's in HSE06, each moved as spin–orbit coupling moves r²SCAN's. The code is our DFT code, but for the crystal, the spin–orbit shifts and the glass's ε∞, which are VASP's.", "check_against_measurements": {"summary": "This method failed its check, against 20 barriers for holes by photoemission on MoS₂ and WS₂ of one or more layers. A change of insulator was 1.31 eV off (root mean square), where 0.5 was allowed and predicting no change gives 1.28. The values were 1.0 eV off, and the worst, one each of TiO₂ and ZnO, 2.5 eV. Three changes of channel on silica were 0.95 eV off, against 0.57. Six conduction edges by internal photoemission were from 0.4 eV too low to 1.4 eV too high. These figures are from before hydrogen was tethered to the anions in the melt. The channel's gap, which the barrier for electrons subtracts, is unchecked, as are the density, the permittivity and the bonds.", "properties": {}}, "caveats": ["The barriers rest on the dipoles of the film's faces, which the potential and the assumed amount of hydrogen set, and the standard errors leave that out. The potential feels no long-range field, and nothing keeps a film unpolarised. So a stack's barriers are for the film's middle, between faces whose own can differ by 2 eV. An insulator that is grown on a sheet may meet it quite differently, and its screening of the sheet's gap isn't included.", "A stack has a gap if r²SCAN gives it over 0.3 eV at its one k-point. The others are averaged in, and the mean is unsound if they are the majority.", "By our own rule, a cell is partly crystallised if its cations' strongest Bragg peak is over half a perfect crystal's. Glassy ones have 0.15 to 0.4 of it, and some lie between.", "The hybrid's gaps of these glasses can miss those of real films by about 2 eV either way. Silica's is 9.9 eV against a measured 8.9 (Afanas'ev and Stesmans, 2000).", "The quick quench leaves defects in some films, such as molecules of water, or silicon with under four anions."], "this_stack": {"electron_barrier_ev": 1.367, "hole_barrier_ev": 3.892, "r2scan_gap_at_one_k_point_ev": 2.131}, "mean_of_all_stacks": {"electron_barrier_ev": 1.578, "hole_barrier_ev": 3.681, "percent_with_a_gap": 100.0}, "partly_crystallised": false, "strongest_bragg_peak_of_the_cations": 0.128, "closest_pair_across_without_hydrogen": {"atoms": "S–O", "angstrom": 2.91}, "hydrogens_on_no_anion": 0, "oxygens_with_two_or_more_hydrogens": 0, "quench_ps": 14.4, "structure_from_learned_potential": {"lattice_angstrom": [[11.0, 0.0, 0.0], [-5.5, 9.526, 0.0], [0.0, 0.0, 26.433]], "sites_fractional": [["Mo", 0.1804, 0.667, 0.0658], ["S", 0.8461, 0.3339, 0.0059], ["S", 0.8451, 0.3325, 0.1237], ["Mo", 0.3458, 0.9997, 0.065], ["S", 0.0152, 0.6686, 0.008], ["S", 0.0127, 0.6664, 0.1244], ["Mo", 0.1797, 0.1664, 0.0647], ["S", 0.8459, 0.8317, 0.0063], ["S", 0.8449, 0.8335, 0.1239], ["Mo", 0.3452, 0.4984, 0.0653], ["S", 0.0131, 0.1668, 0.0057], ["S", 0.0128, 0.1661, 0.1233], ["Mo", 0.5107, 0.8309, 0.0644], ["S", 0.1794, 0.5005, 0.0065], ["S", 0.1789, 0.4989, 0.1242], ["Mo", 0.5115, 0.3324, 0.0649], ["S", 0.1791, 0.9993, 0.0063], ["S", 0.1805, 0.0015, 0.1241], ["Mo", 0.6779, 0.6651, 0.0651], ["S", 0.3457, 0.333, 0.006], ["S", 0.3454, 0.3323, 0.1238], ["Mo", 0.8468, 0.9996, 0.0643], ["S", 0.5107, 0.6632, 0.0064], ["S", 0.5117, 0.6659, 0.1239], ["Mo", 0.6785, 0.1668, 0.0644], ["S", 0.3447, 0.8325, 0.0061], ["S", 0.3471, 0.8343, 0.124], ["Mo", 0.8459, 0.4996, 0.0653], ["S", 0.5116, 0.1664, 0.0059], ["S", 0.5124, 0.1667, 0.1235], ["Mo", 0.0135, 0.834, 0.0658], ["S", 0.6789, 0.4991, 0.0063], ["S", 0.678, 0.499, 0.124], ["Mo", 0.0124, 0.3329, 0.0649], ["S", 0.6789, 0.9993, 0.0059], ["S", 0.6789, 0.9986, 0.1219], ["B", 0.3723, 0.5664, 0.4292], ["O", 0.4783, 0.908, 0.5789], ["O", 0.2282, 0.489, 0.4212], ["O", 0.5327, 0.0158, 0.6793], ["Ga", 0.755, 0.645, 0.3326], ["O", 0.6429, 0.763, 0.8241], ["O", 0.9624, 0.2385, 0.3313], ["O", 0.024, 0.3857, 0.6733], ["O", 0.1132, 0.7316, 0.8041], ["O", 0.4687, 0.4768, 0.5721], ["B", 0.0706, 0.6795, 0.6861], ["B", 0.5529, 0.6206, 0.5782], ["B", 0.8237, 0.4843, 0.8732], ["O", 0.0253, 0.7874, 0.5174], ["O", 0.4348, 0.4543, 0.7296], ["B", 0.4486, 0.3738, 0.8405], ["O", 0.0678, 0.8748, 0.8578], ["O", 0.792, 0.0709, 0.4943], ["O", 0.1333, 0.9414, 0.7708], ["B", 0.9897, 0.2561, 0.6847], ["O", 0.5975, 0.832, 0.3315], ["O", 0.7848, 0.3793, 0.7587], ["O", 0.266, 0.8584, 0.535], ["B", 0.9636, 0.6529, 0.4977], ["O", 0.7461, 0.7325, 0.3913], ["Ga", 0.7701, 0.4438, 0.6959], ["O", 0.0485, 0.6217, 0.4689], ["B", 0.3617, 0.9258, 0.5731], ["O", 0.5051, 0.3614, 0.492], ["O", 0.1936, 0.3254, 0.5807], ["B", 0.1623, 0.8883, 0.5216], ["O", 0.1399, 0.0078, 0.6884], ["O", 0.7932, 0.8782, 0.455], ["O", 0.98, 0.3096, 0.4527], ["O", 0.104, 0.1739, 0.3781], ["O", 0.66, 0.8928, 0.6237], ["O", 0.4514, 0.7002, 0.42], ["O", 0.3489, 0.038, 0.7247], ["B", 0.6702, 0.8388, 0.8679], ["B", 0.5792, 0.7418, 0.2915], ["B", 0.5065, 0.4227, 0.4468], ["O", 0.6771, 0.6575, 0.5995], ["O", 0.6216, 0.2763, 0.6584], ["Ga", 0.6452, 0.3126, 0.3865], ["B", 0.5827, 0.5467, 0.7236], ["O", 0.8713, 0.3664, 0.2924], ["Ga", 0.4328, 0.111, 0.6592], ["O", 0.5532, 0.096, 0.8046], ["O", 0.2109, 0.4774, 0.5208], ["O", 0.1126, 0.3399, 0.8585], ["Ga", 0.3342, 0.3877, 0.5206], ["B", 0.7144, 0.097, 0.2504], ["O", 0.088, 0.6156, 0.646], ["Ga", 0.7237, 0.7735, 0.6535], ["B", 0.8586, 0.0013, 0.4857], ["O", 0.6716, 0.5647, 0.7668], ["O", 0.3432, 0.0119, 0.6036], ["O", 0.1745, 0.8087, 0.7006], ["O", 0.7188, 0.1204, 0.3019], ["O", 0.6831, 0.2726, 0.4573], ["O", 0.2246, 0.268, 0.7642], ["Ga", 0.9522, 0.5541, 0.782], ["O", 0.7628, 0.3458, 0.8692], ["O", 0.5695, 0.4265, 0.4039], ["O", 0.087, 0.8128, 0.2423], ["O", 0.8415, 0.1644, 0.7978], ["B", 0.1345, 0.4661, 0.8385], ["O", 0.3799, 0.9179, 0.3317], ["B", 0.1889, 0.2718, 0.8607], ["B", 0.3696, 0.0325, 0.3454], ["O", 0.2061, 0.2318, 0.4808], ["O", 0.5055, 0.1457, 0.3589], ["B", 0.9831, 0.7178, 0.2721], ["Ga", 0.9247, 0.0798, 0.8378], ["B", 0.6814, 0.5372, 0.8152], ["O", 0.6782, 0.9688, 0.7456], ["O", 0.3659, 0.9106, 0.8522], ["O", 0.5661, 0.7949, 0.9042], ["Ga", 0.4836, 0.982, 0.7453], ["O", 0.5884, 0.0679, 0.8896], ["Ga", 0.6849, 0.3867, 0.5076], ["O", 0.6564, 0.0032, 0.4046], ["B", 0.1999, 0.9364, 0.7207], ["O", 0.505, 0.7405, 0.2498], ["B", 0.544, 0.8371, 0.5891], ["B", 0.0035, 0.4677, 0.6341], ["Ga", 0.0656, 0.9488, 0.3471], ["Ga", 0.0976, 0.0984, 0.7416], ["O", 0.9672, 0.0233, 0.3153], ["O", 0.632, 0.6535, 0.2914], ["O", 0.3326, 0.3423, 0.8688], ["B", 0.1277, 0.0892, 0.498], ["O", 0.7953, 0.9544, 0.8794], ["O", 0.4237, 0.4881, 0.4548], ["Ga", 0.778, 0.1766, 0.4413], ["O", 0.905, 0.5615, 0.912], ["Ga", 0.7009, 0.0695, 0.6511], ["Ga", 0.5481, 0.3984, 0.6212], ["O", 0.079, 0.2038, 0.6822], ["O", 0.8178, 0.5667, 0.8309], ["O", 0.9055, 0.5781, 0.2608], ["Ga", 0.1915, 0.2022, 0.6283], ["O", 0.8238, 0.5678, 0.5037], ["Ga", 0.6309, 0.8232, 0.4022], ["Ga", 0.1232, 0.2869, 0.428], ["Ga", 0.5815, 0.7842, 0.7643], ["O", 0.581, 0.4814, 0.853], ["B", 0.1422, 0.4142, 0.5663], ["O", 0.9936, 0.8833, 0.4119], ["Ga", 0.7392, 0.252, 0.8104], ["B", 0.843, 0.4699, 0.2961], ["B", 0.4971, 0.0201, 0.8504], ["O", 0.6048, 0.6912, 0.7099], ["B", 0.0252, 0.95, 0.6514], ["O", 0.1034, 0.1289, 0.8588], ["B", 0.8427, 0.2551, 0.3274], ["O", 0.9887, 0.0344, 0.5023], ["O", 0.6437, 0.5088, 0.6804], ["B", 0.859, 0.8309, 0.4203], ["O", 0.4413, 0.3089, 0.7952], ["O", 0.9039, 0.8462, 0.6698], ["B", 0.1058, 0.8538, 0.8118], ["O", 0.7547, 0.4754, 0.3331], ["O", 0.0571, 0.0237, 0.6086], ["O", 0.6523, 0.3481, 0.5758], ["O", 0.8516, 0.4315, 0.6338], ["O", 0.045, 0.4396, 0.5849], ["B", 0.8195, 0.0753, 0.7526], ["O", 0.7913, 0.2705, 0.3755], ["O", 0.9507, 0.7637, 0.3161], ["B", 0.724, 0.3039, 0.6137], ["O", 0.831, 0.1383, 0.2221], ["O", 0.414, 0.7946, 0.7651], ["O", 0.0255, 0.4572, 0.8117], ["O", 0.8519, 0.1545, 0.7022], ["O", 0.5823, 0.027, 0.2306], ["Ga", 0.5674, 0.9964, 0.3436], ["O", 0.2603, 0.5849, 0.8466], ["B", 0.0056, 0.1448, 0.3398], ["O", 0.3739, 0.2513, 0.6425], ["O", 0.2026, 0.0276, 0.5112], ["Ga", 0.098, 0.4952, 0.4705], ["O", 0.7461, 0.1942, 0.6013], ["O", 0.2527, 0.0411, 0.3464], ["O", 0.9186, 0.0244, 0.7662], ["O", 0.5004, 0.7072, 0.5681], ["Ga", 0.2878, 0.745, 0.8191], ["B", 0.3659, 0.3413, 0.7606], ["O", 0.9476, 0.611, 0.7162], ["H", 0.5823, 0.9995, 0.1959], ["H", 0.471, 0.8058, 0.2526], ["H", 0.9159, 0.1822, 0.242], ["H", 0.1052, 0.7712, 0.2134], ["H", 0.5619, 0.9996, 0.9164], ["H", 0.089, 0.9721, 0.8632], ["H", 0.9446, 0.6612, 0.9064], ["H", 0.4852, 0.7063, 0.8952]]}, "structure_after_r2scan": {"lattice_angstrom": [[11.0, 0.0, 0.0], [-5.5, 9.526, 0.0], [0.0, 0.0, 26.433]], "sites_fractional": [["Mo", 0.2188, 0.6716, 0.0644], ["S", 0.8847, 0.339, 0.0045], ["S", 0.8843, 0.3378, 0.1229], ["Mo", 0.3848, 0.005, 0.064], ["S", 0.0531, 0.6729, 0.0061], ["S", 0.0519, 0.6718, 0.1234], ["Mo", 0.2181, 0.1716, 0.0638], ["S", 0.885, 0.8371, 0.0046], ["S", 0.8846, 0.839, 0.1231], ["Mo", 0.3845, 0.5042, 0.0643], ["S", 0.0517, 0.1719, 0.0043], ["S", 0.0508, 0.1711, 0.1225], ["Mo", 0.5508, 0.8371, 0.0632], ["S", 0.2184, 0.5052, 0.0049], ["S", 0.2174, 0.5039, 0.1232], ["Mo", 0.551, 0.3381, 0.0644], ["S", 0.218, 0.0047, 0.0048], ["S", 0.2188, 0.0057, 0.1232], ["Mo", 0.7181, 0.6713, 0.0642], ["S", 0.3851, 0.3383, 0.0049], ["S", 0.3841, 0.3376, 0.1234], ["Mo", 0.885, 0.0045, 0.0632], ["S", 0.5511, 0.6693, 0.0051], ["S", 0.5513, 0.6716, 0.1232], ["Mo", 0.7181, 0.1719, 0.0635], ["S", 0.384, 0.8379, 0.0046], ["S", 0.3857, 0.8385, 0.123], ["Mo", 0.8847, 0.5048, 0.0641], ["S", 0.5509, 0.1722, 0.0049], ["S", 0.5518, 0.1713, 0.1231], ["Mo", 0.0518, 0.8389, 0.0644], ["S", 0.7174, 0.5042, 0.0054], ["S", 0.7181, 0.5049, 0.1234], ["Mo", 0.0508, 0.3381, 0.0637], ["S", 0.7176, 0.0046, 0.0042], ["S", 0.7177, 0.0037, 0.1214], ["B", 0.3625, 0.5664, 0.4297], ["O", 0.472, 0.9122, 0.5785], ["O", 0.2185, 0.4896, 0.4214], ["O", 0.5241, 0.0168, 0.6792], ["Ga", 0.7398, 0.6384, 0.3341], ["O", 0.6329, 0.76, 0.8232], ["O", 0.96, 0.2406, 0.3363], ["O", 0.0159, 0.3864, 0.6718], ["O", 0.1052, 0.7328, 0.803], ["O", 0.4574, 0.4784, 0.5728], ["B", 0.0602, 0.6799, 0.6853], ["B", 0.543, 0.6223, 0.5782], ["B", 0.8221, 0.4891, 0.8725], ["O", 0.0156, 0.7864, 0.5182], ["O", 0.4274, 0.4527, 0.7292], ["B", 0.4417, 0.3744, 0.84], ["O", 0.0594, 0.8735, 0.8576], ["O", 0.7832, 0.0715, 0.4951], ["O", 0.1235, 0.9419, 0.7704], ["B", 0.9821, 0.2579, 0.6848], ["O", 0.5938, 0.8324, 0.333], ["O", 0.7765, 0.3798, 0.7583], ["O", 0.2572, 0.8585, 0.535], ["B", 0.9523, 0.6518, 0.4983], ["O", 0.7346, 0.7266, 0.3932], ["Ga", 0.7601, 0.4443, 0.696], ["O", 0.0368, 0.6198, 0.4695], ["B", 0.3531, 0.9267, 0.5729], ["O", 0.4941, 0.3608, 0.4928], ["O", 0.1819, 0.3259, 0.5815], ["B", 0.1529, 0.888, 0.5221], ["O", 0.1307, 0.0083, 0.6878], ["O", 0.7847, 0.8807, 0.4542], ["O", 0.9704, 0.3086, 0.4535], ["O", 0.0986, 0.1694, 0.3809], ["O", 0.6511, 0.8936, 0.6236], ["O", 0.443, 0.7008, 0.4218], ["O", 0.339, 0.0377, 0.7241], ["B", 0.6588, 0.8376, 0.8669], ["B", 0.5525, 0.7259, 0.2967], ["B", 0.4957, 0.4207, 0.4473], ["O", 0.6682, 0.6587, 0.5985], ["O", 0.6116, 0.2766, 0.6588], ["Ga", 0.635, 0.3099, 0.3861], ["B", 0.5748, 0.5476, 0.7233], ["O", 0.8684, 0.3669, 0.2947], ["Ga", 0.4241, 0.1116, 0.6589], ["O", 0.5449, 0.098, 0.8032], ["O", 0.2021, 0.478, 0.5211], ["O", 0.1036, 0.338, 0.8552], ["Ga", 0.3241, 0.388, 0.5208], ["B", 0.7247, 0.0875, 0.2527], ["O", 0.0772, 0.6155, 0.6451], ["Ga", 0.7135, 0.7723, 0.6532], ["B", 0.8497, 0.0018, 0.486], ["O", 0.6652, 0.5653, 0.766], ["O", 0.3317, 0.0096, 0.6043], ["O", 0.1644, 0.8089, 0.6998], ["O", 0.7208, 0.1202, 0.3032], ["O", 0.6718, 0.271, 0.4577], ["O", 0.2183, 0.2666, 0.7646], ["Ga", 0.9437, 0.5555, 0.7813], ["O", 0.7582, 0.35, 0.8687], ["O", 0.5583, 0.4227, 0.4044], ["O", 0.0688, 0.8109, 0.2424], ["O", 0.8304, 0.1628, 0.798], ["B", 0.1265, 0.4656, 0.8362], ["O", 0.3769, 0.9162, 0.3285], ["B", 0.1812, 0.2712, 0.8592], ["B", 0.3622, 0.0274, 0.3439], ["O", 0.1945, 0.2313, 0.4822], ["O", 0.4976, 0.1423, 0.358], ["B", 0.9672, 0.714, 0.2723], ["Ga", 0.9162, 0.0813, 0.8383], ["B", 0.6748, 0.5391, 0.8147], ["O", 0.6707, 0.9682, 0.7442], ["O", 0.3572, 0.9132, 0.8508], ["O", 0.5522, 0.797, 0.9019], ["Ga", 0.4738, 0.982, 0.745], ["O", 0.5835, 0.0696, 0.8873], ["Ga", 0.6738, 0.3854, 0.5077], ["O", 0.6454, 0.0027, 0.4057], ["B", 0.19, 0.9367, 0.72], ["O", 0.4513, 0.7052, 0.2624], ["B", 0.5362, 0.8397, 0.5887], ["B", 0.9928, 0.4677, 0.6331], ["Ga", 0.0555, 0.9433, 0.3476], ["Ga", 0.089, 0.0982, 0.742], ["O", 0.9602, 0.0229, 0.3173], ["O", 0.6098, 0.6413, 0.2948], ["O", 0.3247, 0.343, 0.8674], ["B", 0.1175, 0.0889, 0.4989], ["O", 0.785, 0.9519, 0.878], ["O", 0.4123, 0.4855, 0.4546], ["Ga", 0.7671, 0.1754, 0.4417], ["O", 0.9115, 0.5668, 0.9094], ["Ga", 0.6928, 0.0697, 0.6517], ["Ga", 0.5383, 0.3998, 0.621], ["O", 0.0725, 0.2067, 0.6833], ["O", 0.8117, 0.5697, 0.8302], ["O", 0.8938, 0.5738, 0.2617], ["Ga", 0.1821, 0.2033, 0.6288], ["O", 0.8119, 0.5673, 0.5039], ["Ga", 0.6227, 0.8241, 0.4037], ["Ga", 0.1138, 0.2874, 0.4283], ["Ga", 0.5725, 0.7845, 0.7639], ["O", 0.5739, 0.4826, 0.8523], ["B", 0.1313, 0.4138, 0.5662], ["O", 0.9832, 0.8789, 0.4124], ["Ga", 0.731, 0.2532, 0.8105], ["B", 0.8339, 0.4665, 0.2972], ["B", 0.4891, 0.0215, 0.849], ["O", 0.595, 0.6909, 0.7095], ["B", 0.0151, 0.9508, 0.6513], ["O", 0.095, 0.128, 0.8585], ["B", 0.8385, 0.2545, 0.3293], ["O", 0.9781, 0.0312, 0.5032], ["O", 0.6358, 0.5111, 0.6795], ["B", 0.8486, 0.8276, 0.4208], ["O", 0.436, 0.3088, 0.7949], ["O", 0.8937, 0.8468, 0.6695], ["B", 0.0971, 0.8542, 0.8113], ["O", 0.7419, 0.4694, 0.3335], ["O", 0.046, 0.0261, 0.6088], ["O", 0.6415, 0.3477, 0.5761], ["O", 0.8411, 0.431, 0.6338], ["O", 0.0324, 0.4391, 0.5836], ["B", 0.8111, 0.0752, 0.7527], ["O", 0.7823, 0.2687, 0.3768], ["O", 0.9341, 0.7592, 0.3165], ["B", 0.7133, 0.3033, 0.614], ["O", 0.8441, 0.1375, 0.2254], ["O", 0.4055, 0.7957, 0.7649], ["O", 0.0185, 0.4577, 0.8088], ["O", 0.8443, 0.1569, 0.7023], ["O", 0.5953, 0.0004, 0.233], ["Ga", 0.5636, 0.9965, 0.3427], ["O", 0.2516, 0.5843, 0.8454], ["B", 0.0009, 0.1438, 0.3426], ["O", 0.3646, 0.2514, 0.6418], ["O", 0.1931, 0.0276, 0.5121], ["Ga", 0.0874, 0.4942, 0.4706], ["O", 0.7349, 0.1932, 0.6017], ["O", 0.2426, 0.0316, 0.3465], ["O", 0.9106, 0.0256, 0.7663], ["O", 0.4915, 0.7097, 0.5676], ["Ga", 0.2791, 0.7456, 0.8191], ["B", 0.3594, 0.3396, 0.7603], ["O", 0.9376, 0.6121, 0.7154], ["H", 0.5996, 0.97, 0.1991], ["H", 0.4182, 0.7709, 0.2671], ["H", 0.9282, 0.1913, 0.2451], ["H", 0.0888, 0.7706, 0.2133], ["H", 0.558, 0.0054, 0.9154], ["H", 0.0793, 0.9701, 0.864], ["H", 0.9499, 0.6668, 0.9049], ["H", 0.4724, 0.7062, 0.8941]]}, "definitions": "The barrier for holes is the channel's valence edge less the insulator's, and that for electrons is the insulator's conduction edge less the channel's. By our own rule, the glass's valence edge passes over one filled level for every 20 anions, which in oxides usually puts it 0.2 to 0.7 eV under the highest, and with nitrogen can put it further. Its conduction edge passes over up to as many empty levels that are spread over fewer than ten atoms.", "run_times": ["r²SCAN and HSE06 on the channel in our DFT code, 2 runs (3 to 12 atoms): 8 to 30 s each on 16 vCPUs (AMD EPYC, Intel Xeon).", "melt, quench and vibrations of the glass with PET-MAD, 6 runs (125 atoms): 2,158 to 3,386 s each on 4 vCPUs (AMD EPYC).", "r²SCAN relaxation of the glass in our DFT code, 6 runs (125 atoms): 205 to 811 s each on 16 vCPUs (AMD EPYC, Intel Xeon).", "levels of the glass in our DFT code, once with HSE06 and twice with dielectric-dependent PBE0, 6 runs (125 atoms): 286 to 542 s each on 16 vCPUs (AMD EPYC).", "melt and quench of the film with PET-MAD, 16 runs (157 atoms): 2,192 to 3,874 s each on 4 vCPUs (AMD EPYC).", "relaxation of the sheet on the film with PET-MAD and D3, 16 runs (193 atoms): 557 to 1,065 s each on 4 vCPUs (AMD EPYC).", "r²SCAN+rVV10 relaxation of the stack in our DFT code, 16 runs (193 atoms): 68 to 177 s each on 16 vCPUs (AMD EPYC, Intel Xeon)."]}